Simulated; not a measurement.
{"formula": "LaPdP", "space_group": "P6_3/mmc", "property": "electric field gradients and quadrupole couplings", "method": {"name": "r²SCAN", "program": "dft", "known_error": "In our tests on 74 crystals, 83 quadrupole couplings of various elements lay typically 10% from the measured ones, and within 25% four times in five, though small ones can be far off."}, "notes": ["The gradients are for atoms at rest. Vzz is the tensor's principal value of largest size. A coupling is the size of eQVzz/h, for the isotope's tabulated quadrupole moment Q (Stone, IAEA, INDC(NDS)-0833, 2021). A site's number counts its element's sites in the structure's order.", "The remaining notes are on the crystal's structure and ground state.", "A crystal with this formula and space group has been made, but this one began from another, predicted structure, and needn't have the same arrangement of atoms."], "caution": "Some of these results are doubtful; see the notes after them.", "values": {"sites": {"La1": {"Vzz_1e21_V_per_m2": -0.64, "asymmetry": 0.0, "Vzz_axis": "along c", "isotope": "139La", "quadrupole_coupling_size_MHz": 3.2, "highest_NQR_line_MHz": 0.685}, "La2": {"Vzz_1e21_V_per_m2": -3.66, "asymmetry": 0.0, "Vzz_axis": "along c", "isotope": "139La", "quadrupole_coupling_size_MHz": 18.2, "highest_NQR_line_MHz": 3.91}, "Pd": {"Vzz_1e21_V_per_m2": null}, "P": {"Vzz_1e21_V_per_m2": -3.81, "asymmetry": 0.0}}}, "structure": {"cell": {"a": 4.28, "c": 15.986}, "sites": [["La", "2a", 0, 0, 0], ["La", "2b", 0, 0, 0.25], ["Pd", "4f", "1/3", "2/3", 0.1276], ["P", "4f", "1/3", "2/3", 0.6222]], "relaxed_in": "r²SCAN", "starting_structure": "a guess, made by putting other elements into another crystal's structure, and relaxing or resizing it with learned potentials"}, "ground_state": {"method": "r²SCAN", "program": "dft", "energy_above_hull_meV_per_atom": 0, "magnetic_order": "none"}, "notes_on_the_results": {"notes": ["In 10²¹ V/m², Vzz comes out as +22.3 (asymmetry 0.00) at Pd. That isn't given as a value, since it's what is left of large parts that cancel, on which our codes have disagreed.", "At P, a coarser mesh of k-points may change the gradient by up to a quarter, or by 0.04 × 10²¹ V/m² where it is small."]}, "run_times": {"this_property": ["r²SCAN single point with electric field gradients (12 atoms, 900 k-points): 11 s on 16 vCPUs (Intel Xeon).", "r²SCAN single point with electric field gradients (12 atoms, 576 k-points): 23 s on 4 vCPUs (AMD EPYC).", "Together these used 4.5 vCPU-minutes."]}}